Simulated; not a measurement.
{"formula": "Ta2FePt6", "space_group": "C2/m", "property": "magnetic ground state among collinear orders", "method": {"name": "r²SCAN", "program": "dft", "known_error": "On metals of V to Ni other than oxides and halides in our tests, it told rightly whether a magnet has a net moment or is an antiferromagnet in 82 of 96, made strong magnets' net moments 14% too large on average, and gave moments to 13 of 22 that have no magnetic order. Its competing phases and elements may have used any of our builds. Put on one zero, their energies agreed within 0.13 meV per atom in nine of ten, but about one magnetic run in fifty ended in another state."}, "notes": ["The moments are spins alone, and a site's is that within a sphere whose radius is about 0.4 of its atom's shortest bond.", "A label such as Pt3 counts that element's sites, in the structure's order.", "The values with spin–orbit coupling rest on a further run, with no atom moved and the spins started along c. All the others leave it out.", "r²SCAN puts the magnetic metals Cr, Fe and Co too low in energy beside many of their compounds, so one that has been made can seem unstable, most of all where that element is among its competing phases.", "Plain r²SCAN's moments in the antiferromagnetic metals that we tested were about right where the measured ones are large, but 1 to 2 μB too high where those are about 2 μB or less. Plain r²SCAN also gives moments, small or large, to many metals that have no magnetic order."], "caution": "Some of these results are doubtful; see the notes after them.", "values": {"magnetic_order": "antiferromagnetic", "kind_of_order_is_decided_in_this_method": true, "net_moment_μB_per_formula_unit": 0.0, "site_moments_μB": {"Ta": [0.1, -0.1], "Fe": [2.76, -2.76], "Pt3": [0.09, -0.09]}, "with_spin_orbit": {"sizes_of_spin_moments_μB": {"Fe": 2.75}}, "without_it_on_the_same_k_points": {"sizes_of_spin_moments_μB": {"Fe": 2.76}}, "list_of_orders": [{"order": "the ground state's order (spins opposed in none of the Fe–Fe pairs at 3.84 Å, all at 6.28 Å and all at 6.36 Å)", "energy_meV_per_magnetic_atom": -31}, {"order": "spins opposed in none of the Fe–Fe pairs at 3.84 Å, all at 6.28 Å and none at 6.36 Å", "energy_meV_per_magnetic_atom": -13.8}, {"order": "spins opposed in none of the Fe–Fe pairs at 3.84 Å, none at 6.28 Å and all at 6.36 Å", "energy_meV_per_magnetic_atom": -9.9}, {"order": "parallel spins", "energy_meV_per_magnetic_atom": 0}, {"order": "spins opposed in all of the Fe–Fe pairs at 3.84 Å, half at 6.28 Å and none at 6.36 Å", "energy_meV_per_magnetic_atom": 6.6}]}, "structure": {"cell": {"a": 11.969, "b": 3.847, "c": 6.359, "beta": 109.05}, "sites": [["Ta", "4i", 0.4397, 0, 0.6756], ["Fe", "2a", 0, 0, 0], ["Pt", "4i", 0.1012, 0, 0.6702], ["Pt", "4i", 0.2194, 0, 0.3336], ["Pt", "4i", 0.3412, 0, 0.9953]], "relaxed_in": "r²SCAN", "starting_structure": "a calculated one from the Alexandria database"}, "ground_state": {"method": "r²SCAN", "program": "dft", "energy_above_hull_meV_per_atom": 97}, "notes_on_the_results": {"notes": ["By their coarse meshes of k-points, the list's energies can be several meV off.", "Spins are parallel out to 3.85 Å, and opposed in all of the Fe–Fe pairs at 6.29 Å and in all at 6.36 Å.", "This is the lowest state found from seven collinear starts. The list's distances and energies, per Fe, are from rougher runs with fewer k-points, on the structure relaxed from parallel spins. With the two compared states relaxed and with the full k-points, this state lies 33 meV per Fe below parallel spins. The list leaves out further states, from +19.9 up."]}}